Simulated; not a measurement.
{"material": "amorphous P₀.₇Al₀.₃O₂.₂ on GaN", "family": "amorphous insulators on GaN and silicon carbide", "design": {"channel": "GaN", "host": "P", "guest": "Al", "share": 0.3, "nitrogen": 0}, "what": "one cell of amorphous P₀.₇Al₀.₃O₂.₂", "formula": "Al11O79P25", "method": "Quenched from the melt with the learned potential PET-MAD, which also gave the vibrations, and relaxed with its cell in r²SCAN (our DFT code). The gap with vibrations is from one snapshot, so its difference from the gap at rest is noisy. A gap is at Γ. It passes over one filled level for every 20 anions, and up to as many empty ones that are spread over fewer than ten atoms. The optical permittivity is from r²SCAN in VASP.", "check_against_measurements": {"summary": "Barriers for holes were compared with 18 photoemission values from three groups, mostly of simple oxides on GaN. A change of insulator within one group's values was 0.63 eV off, against 1.03 eV for predicting no change, but among the metal oxides alone it was hardly better than predicting no change. Barriers for electrons failed the same check (1.6 eV off, no better than no change), and oxynitrides, the interface's own dipole and the other properties are unchecked.", "properties": {"barrier for holes": {"bar": "missed, with an error in a change of 0.63 eV, where 0.5 was allowed and predicting no change gives 1.03", "least_change_taken_as_resolved": "0.65 eV"}}, "failed": {"barrier for electrons": "an error in a change of 1.63 eV, against a bar of 0.50 and 1.60 for predicting no change"}}, "known_limit": "Against 12 measured cases on GaN and SiC, ten of this method's conduction edges were within about 0.8 eV, as often high as low. MgO's was about 3 eV too low, and that of an oxide of Al and Ti 1.5 eV too high. So a change in the barrier for electrons between insulators was no better than predicting none.", "caveats": ["By our own rule, a cell is partly crystallised if its cations' strongest Bragg peak is over half a perfect crystal's. Glassy ones have 0.15 to 0.4 of it, and some lie between.", "The hybrid's gaps of these glasses can miss those of real films by about 2 eV either way. Silica's is 9.9 eV against a measured 8.9 (Afanas'ev and Stesmans, 2000), and MgO's barriers on GaN are 2.3 eV for holes and 0.1 for electrons, against a measured 1.2 and 2.8 (Supardan and colleagues, 2019)."], "quench_ps": 13.8, "partly_crystallised": false, "density_g_cm3": 2.1, "optical_permittivity_zz": 2.053, "gap_ev": {"r2scan": 5.159, "hse06": 6.309, "dielectric_dependent_pbe0": 9.618, "dielectric_dependent_pbe0_with_vibrations": 9.554}, "cations": {"Al": {"anions_around": 4.455, "median_bond_angstrom": 1.771}, "P": {"anions_around": 3.96, "median_bond_angstrom": 1.528}}, "largest_force_left_ev_angstrom": 0.034, "structure_from_learned_potential": {"lattice_angstrom": [[12.302, 0.0, 0.0], [0.0, 12.302, 0.0], [0.0, 0.0, 12.302]], "sites_fractional": [["O", 0.5738, 0.2289, 0.2423], ["Al", 0.2656, 0.5818, 0.912], ["O", 0.4162, 0.1616, 0.108], ["O", 0.1895, 0.5255, 0.8052], ["P", 0.2121, 0.4961, 0.6872], ["O", 0.0621, 0.9343, 0.193], ["O", 0.7284, 0.7488, 0.1381], ["O", 0.1976, 0.3764, 0.6644], ["P", 0.6704, 0.6017, 0.6529], ["O", 0.202, 0.1849, 0.7901], ["O", 0.6437, 0.7304, 0.6272], ["P", 0.5051, 0.2082, 0.5745], ["O", 0.3159, 0.022, 0.6301], ["P", 0.4428, 0.1225, 0.9983], ["O", 0.8903, 0.0765, 0.0424], ["O", 0.2592, 0.8171, 0.6165], ["P", 0.5388, 0.7803, 0.5743], ["P", 0.2793, 0.2234, 0.8767], ["O", 0.8245, 0.1427, 0.698], ["O", 0.9296, 0.7662, 0.0957], ["O", 0.2703, 0.9841, 0.2283], ["O", 0.262, 0.8759, 0.8209], ["O", 0.3314, 0.1178, 0.929], ["O", 0.836, 0.8723, 0.2631], ["O", 0.4687, 0.9978, 0.0062], ["P", 0.3348, 0.0313, 0.3195], ["O", 0.2175, 0.2801, 0.9708], ["O", 0.2574, 0.0247, 0.4292], ["P", 0.1375, 0.2471, 0.075], ["O", 0.9602, 0.111, 0.8507], ["O", 0.7639, 0.6921, 0.3357], ["P", 0.7231, 0.9264, 0.8942], ["O", 0.7208, 0.5473, 0.5608], ["O", 0.1814, 0.1422, 0.1213], ["O", 0.3674, 0.2962, 0.8356], ["O", 0.4457, 0.4666, 0.4931], ["O", 0.1266, 0.3435, 0.1418], ["Al", 0.4486, 0.5655, 0.593], ["P", 0.0652, 0.6999, 0.4103], ["O", 0.32, 0.5421, 0.6525], ["O", 0.5685, 0.2975, 0.4959], ["P", 0.4002, 0.6311, 0.2826], ["P", 0.0651, 0.5344, 0.5043], ["O", 0.2421, 0.9004, 0.0283], ["Al", 0.1636, 0.9928, 0.1193], ["Al", 0.5728, 0.9429, 0.3731], ["O", 0.4095, 0.8177, 0.9448], ["O", 0.7135, 0.0416, 0.9334], ["O", 0.374, 0.3592, 0.1416], ["O", 0.0295, 0.2193, 0.007], ["O", 0.122, 0.559, 0.6177], ["Al", 0.5236, 0.2883, 0.8284], ["O", 0.1795, 0.159, 0.5637], ["O", 0.1434, 0.5947, 0.4138], ["P", 0.2758, 0.8315, 0.9347], ["Al", 0.1425, 0.2437, 0.673], ["O", 0.6006, 0.8685, 0.9223], ["O", 0.5193, 0.0955, 0.5425], ["O", 0.4681, 0.8242, 0.6658], ["O", 0.3298, 0.7137, 0.3289], ["Al", 0.3529, 0.9003, 0.7041], ["Al", 0.7523, 0.1208, 0.0594], ["O", 0.5543, 0.5564, 0.686], ["P", 0.4574, 0.3511, 0.4557], ["P", 0.4989, 0.5302, 0.9365], ["O", 0.5721, 0.8676, 0.4956], ["O", 0.6682, 0.3, 0.8172], ["O", 0.793, 0.8669, 0.9872], ["O", 0.4519, 0.9656, 0.8069], ["O", 0.2666, 0.4977, 0.0285], ["O", 0.769, 0.1685, 0.2063], ["O", 0.6337, 0.8489, 0.2845], ["O", 0.7521, 0.8958, 0.7844], ["P", 0.8167, 0.7575, 0.0487], ["P", 0.2264, 0.0462, 0.5491], ["O", 0.36, 0.1515, 0.3107], ["O", 0.0067, 0.2435, 0.7033], ["O", 0.9836, 0.6372, 0.4913], ["O", 0.5156, 0.608, 0.2808], ["O", 0.5239, 0.1827, 0.9309], ["P", 0.3555, 0.4739, 0.1105], ["O", 0.2335, 0.7153, 0.9447], ["Al", 0.7331, 0.5743, 0.8937], ["Al", 0.9669, 0.841, 0.2146], ["O", 0.1284, 0.9653, 0.571], ["P", 0.7592, 0.3212, 0.8967], ["O", 0.3279, 0.5487, 0.2122], ["P", 0.7413, 0.7881, 0.2699], ["O", 0.8097, 0.6637, 0.9708], ["O", 0.0337, 0.423, 0.4861], ["O", 0.5188, 0.4158, 0.9013], ["O", 0.4295, 0.3478, 0.3384], ["P", 0.6535, 0.1324, 0.2338], ["O", 0.1222, 0.7956, 0.4666], ["O", 0.4635, 0.5256, 0.0637], ["P", 0.9886, 0.1, 0.9749], ["O", 0.7704, 0.4415, 0.9243], ["O", 0.4741, 0.686, 0.5221], ["O", 0.054, 0.7939, 0.6633], ["O", 0.4037, 0.5831, 0.8776], ["O", 0.5137, 0.2424, 0.6913], ["O", 0.6409, 0.063, 0.337], ["O", 0.0791, 0.0205, 0.9872], ["Al", 0.4331, 0.2474, 0.2287], ["O", 0.8709, 0.2946, 0.8364], ["O", 0.6292, 0.0685, 0.1265], ["P", 0.9082, 0.1944, 0.7621], ["O", 0.4332, 0.9624, 0.3452], ["O", 0.5982, 0.6005, 0.9377], ["O", 0.7522, 0.2533, 0.9982], ["P", 0.4859, 0.9141, 0.911], ["O", 0.7364, 0.6082, 0.7585], ["O", 0.3906, 0.2671, 0.5295], ["P", 0.1398, 0.8362, 0.5948], ["O", 0.0222, 0.7313, 0.3032]]}, "structure_after_r2scan": {"lattice_angstrom": [[12.352, 0.048, 0.093], [0.048, 12.329, 0.249], [0.093, 0.249, 12.132]], "sites_fractional": [["O", 0.575, 0.2261, 0.2379], ["Al", 0.2693, 0.5823, 0.9154], ["O", 0.42, 0.1586, 0.1083], ["O", 0.1969, 0.5209, 0.8122], ["P", 0.2116, 0.4983, 0.6907], ["O", 0.0597, 0.9301, 0.1885], ["O", 0.7302, 0.7346, 0.1385], ["O", 0.1983, 0.3808, 0.6635], ["P", 0.6672, 0.5928, 0.649], ["O", 0.2104, 0.1884, 0.7856], ["O", 0.6412, 0.7222, 0.6225], ["P", 0.5133, 0.2087, 0.5783], ["O", 0.3194, 0.0239, 0.6282], ["P", 0.447, 0.1219, 0.9974], ["O", 0.8954, 0.0712, 0.0415], ["O", 0.2606, 0.8205, 0.619], ["P", 0.5379, 0.776, 0.5701], ["P", 0.2848, 0.2277, 0.8726], ["O", 0.8249, 0.1521, 0.6905], ["O", 0.9311, 0.7569, 0.0972], ["O", 0.2669, 0.9851, 0.2283], ["O", 0.2681, 0.8789, 0.8227], ["O", 0.3368, 0.1214, 0.928], ["O", 0.8269, 0.8727, 0.2478], ["O", 0.4713, 0.9966, 0.0054], ["P", 0.3306, 0.0308, 0.3184], ["O", 0.2186, 0.2828, 0.9649], ["O", 0.2538, 0.0204, 0.4297], ["P", 0.135, 0.2455, 0.0677], ["O", 0.9576, 0.112, 0.845], ["O", 0.7541, 0.7012, 0.3471], ["P", 0.7275, 0.9237, 0.8929], ["O", 0.7166, 0.5395, 0.5561], ["O", 0.1793, 0.1396, 0.1153], ["O", 0.3726, 0.3024, 0.8316], ["O", 0.4449, 0.4663, 0.4875], ["O", 0.118, 0.3386, 0.135], ["Al", 0.4471, 0.5618, 0.5889], ["P", 0.0526, 0.7108, 0.4269], ["O", 0.3161, 0.5465, 0.6467], ["O", 0.5734, 0.2997, 0.4939], ["P", 0.3865, 0.6362, 0.2811], ["P", 0.0482, 0.544, 0.5243], ["O", 0.2451, 0.8979, 0.0318], ["Al", 0.1628, 0.9913, 0.1162], ["Al", 0.5695, 0.9378, 0.3622], ["O", 0.4136, 0.8169, 0.9504], ["O", 0.72, 0.0382, 0.9293], ["O", 0.3681, 0.3533, 0.1436], ["O", 0.0303, 0.2176, 0.9968], ["O", 0.1151, 0.5641, 0.6325], ["Al", 0.5296, 0.2938, 0.8288], ["O", 0.1847, 0.1631, 0.5589], ["O", 0.124, 0.6013, 0.4262], ["P", 0.2807, 0.8311, 0.9383], ["Al", 0.1474, 0.2471, 0.6677], ["O", 0.6045, 0.8683, 0.9256], ["O", 0.5281, 0.0964, 0.5503], ["O", 0.4693, 0.821, 0.6631], ["O", 0.3061, 0.7044, 0.3331], ["Al", 0.3577, 0.9006, 0.7026], ["Al", 0.7573, 0.1157, 0.0545], ["O", 0.5509, 0.5482, 0.6841], ["P", 0.4613, 0.351, 0.4542], ["P", 0.5013, 0.5266, 0.9425], ["O", 0.5735, 0.8636, 0.4883], ["O", 0.6729, 0.314, 0.8119], ["O", 0.7962, 0.8626, 0.9887], ["O", 0.458, 0.9632, 0.8034], ["O", 0.2656, 0.501, 0.0376], ["O", 0.7704, 0.165, 0.2013], ["O", 0.6262, 0.8495, 0.2671], ["O", 0.7566, 0.8919, 0.7829], ["P", 0.8198, 0.7497, 0.0483], ["P", 0.2272, 0.0484, 0.5503], ["O", 0.3546, 0.1512, 0.3105], ["O", 0.0114, 0.2433, 0.6938], ["O", 0.9719, 0.6517, 0.5154], ["O", 0.5027, 0.6379, 0.2652], ["O", 0.5298, 0.1817, 0.9281], ["P", 0.354, 0.4708, 0.1178], ["O", 0.2393, 0.715, 0.9485], ["Al", 0.7357, 0.5724, 0.8938], ["Al", 0.9613, 0.8409, 0.2111], ["O", 0.1287, 0.9708, 0.5816], ["P", 0.7654, 0.3245, 0.8902], ["O", 0.3289, 0.5372, 0.2248], ["P", 0.7344, 0.7881, 0.2647], ["O", 0.813, 0.6612, 0.967], ["O", 0.0096, 0.4354, 0.5124], ["O", 0.5205, 0.4119, 0.9122], ["O", 0.4348, 0.3451, 0.3362], ["P", 0.655, 0.1303, 0.2293], ["O", 0.115, 0.8025, 0.4788], ["O", 0.4631, 0.5217, 0.0711], ["P", 0.9914, 0.0985, 0.9689], ["O", 0.7792, 0.4407, 0.9259], ["O", 0.4717, 0.6857, 0.5188], ["O", 0.0594, 0.798, 0.6834], ["O", 0.4078, 0.5813, 0.8807], ["O", 0.5227, 0.2448, 0.694], ["O", 0.6402, 0.0578, 0.3342], ["O", 0.0836, 0.0202, 0.9792], ["Al", 0.4344, 0.2444, 0.2284], ["O", 0.8754, 0.3003, 0.825], ["O", 0.6314, 0.0687, 0.1222], ["P", 0.9101, 0.1988, 0.753], ["O", 0.4302, 0.9623, 0.3433], ["O", 0.6013, 0.5949, 0.9415], ["O", 0.7583, 0.2473, 0.989], ["P", 0.4898, 0.9132, 0.9118], ["O", 0.7339, 0.5982, 0.7541], ["O", 0.3971, 0.2662, 0.5334], ["P", 0.1405, 0.8407, 0.6065], ["O", 0.0073, 0.7438, 0.3196]]}, "run_times": ["r²SCAN and HSE06 on the channel's crystal in our DFT code (4 atoms): 11 s on 16 vCPUs (Intel Xeon).", "melt, quench and vibrations of the glass with PET-MAD, 6 runs (115 atoms): 2,138 to 3,183 s each on 4 vCPUs (AMD EPYC).", "r²SCAN relaxation of the glass in our DFT code, 6 runs (115 atoms): 130 to 1,609 s each on 16 vCPUs (AMD EPYC, Intel Xeon).", "levels of the glass in our DFT code, once with HSE06 and twice with dielectric-dependent PBE0, 6 runs (115 atoms): 221 to 770 s each on 16 vCPUs (AMD EPYC, Intel Xeon).", "melt and quench of the insulator on the channel with PET-MAD, 10 runs (292 atoms): 754 to 2,223 s each on 16 vCPUs (AMD EPYC, Intel Xeon).", "r²SCAN relaxation of the stack in our DFT code, 10 runs (382 atoms): 511 to 1,239 s each on 16 vCPUs (AMD EPYC, Intel Xeon)."]}